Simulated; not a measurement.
{"molecule": "Sc(NEtMe)2(OH)", "what": "How bis(ethylmethylamido)(hydroxo)scandium ionises, takes up an electron and breaks into ions, in the gas", "formula": "C6H17N2OSc", "ligands": {"NEtMe": "ethylmethylamido", "OH": "hydroxo"}, "about": "Each species is calculated as one molecule in vacuum, in its lowest form found. Molecules are chosen to fill series, and some have never been made.", "series": ["The ions of M(NEtMe)2(OH), in the gas", "The ions of Sc(OH)X2, in the gas", "The ions of Sc(NEtMe)2X, in the gas", "Ions by the loss of NEtMe from M(NEtMe)2(OH), in the gas", "Ions by the loss of X from Sc(OH)X2, in the gas", "Ions by the loss of NEtMe from Sc(NEtMe)2X, in the gas", "Ions by the loss of OH from M(NEtMe)2(OH), in the gas", "Ions by the loss of OH from Sc(OH)X2, in the gas", "Ions by the loss of X from Sc(NEtMe)2X, in the gas"], "method": {"program": "PySCF 2.15.1, with density fitting. Our own code converges most of its orbitals, by direct minimisation, moves the atoms, and does some of its sums in a faster order.", "structures": "Relaxed in ωB97X-D3(BJ) and def2-TZVP (def2-SVP on C and H past 12 atoms), with core potentials beyond Kr, and with diffuse s and p functions for an anion. Differences of its forces gave the harmonic vibrations. Hirshfeld's charges and spins rest on spherical, spin-restricted Hartree–Fock atoms in their ground configurations, with fractional fillings.", "search": "A neutral's shapes, conformers and spins were searched with the learned potential OrbMol-v2, and then with DFT. Each ion was relaxed in its likely spins, first in def2-SVP, from the neutral's structure, from forms that the potential proposed and, with up to 8 atoms, from stretched and bent ones. It's the lowest form that any start reached, even if its bonds changed. Other isomers weren't searched for, and may lie lower.", "energies": "Differences of single points on those structures, with all electrons and scalar relativity (X2C), in x2c-TZVPPall with diffuse s, p and d functions (on H, x2c-TZVPall with a diffuse s). Each electronic state is the lowest found in ωB97X-D3(BJ), and the other methods start from it. Open shells are unrestricted, and so is a singlet where that was found to lower it. The main method is ωB97M-V, whose VV10 term is added after convergence, and B2GP-PLYP is a double hybrid. Each species has the spin that is lowest in ωB97M-V, unless all three other functionals put another lower. PBE0, and r²SCAN more so, tend to spread a hole or an extra electron too widely, which makes such ions too stable. An anion counts only if it holds its electron, in ωB97M-V and at its own structure, since the energy of one that doesn't depends on the basis.", "shared_terms": "Every method's value includes the same spin–orbit shift, from two-component X2C with Boettger's screening, in a split-valence basis, with 30% exact and 70% non-collinear Slater exchange, whose spin part is scaled where a transition metal's spin would otherwise change. In tests that scaling itself lowered a state by up to 0.14 eV (2% of an ionisation energy), and which states had it isn't recorded. The shift can also miss much of a degenerate level's lowering, which matters most in small radicals of heavy metals. Adiabatic values and thresholds are for 0 K, with the same unscaled zero-point energies. Vertical ones have none. An affinity is positive where the anion lies below the neutral.", "neutrals_whose_search_was_refined_in_PBE0-D3(BJ)_in_dft": ["Sc(NEtMe)2(OH)", "NEtMe", "Sc(NEtMe)2", "OH"]}, "checks_against_measurements": ["On 24 measured vertical ionisation energies of transition metals' compounds (d⁰ and d¹⁰ halides and oxides, metallocenes and two carbonyls), ωB97M-V is off by a mean of 0.22 eV (2.3%), which passes the limit of 5% that was set beforehand, as do its trends. It had no case like this one, so this counts as unchecked.", "On 23 measured adiabatic ionisation energies of transition metals' compounds (small oxides, carbonyls, Cp compounds and three monofluorides), ωB97M-V is off by a mean of 0.22 eV (2.9%), which passes the limit of 5% that was set beforehand, as do its trends. It had no case like this one, so this counts as unchecked.", "On 36 measured adiabatic electron affinities of transition metals' compounds (mostly oxides and carbonyls, with only two halides), ωB97M-V is off by a mean of 0.20 eV (9.8%), which passes the limit of 12% that was set beforehand, as do its trends. It had no case like this one, so this counts as unchecked.", "On 14 measured vertical detachment energies (two thirds of them of metal halides' closed-shell anions), ωB97M-V is off by a mean of 0.13 eV (2.7%), but that is too few to judge. It gave no value for 1 more. Its mean signed error is -2.0%, and its largest is 0.22 eV. Its differences between related molecules are 17% off, and 5 of the 5 that are clearly not zero have the right sign. The other methods' mean errors are PBE0-D3(BJ) 11.1% on 14, r²SCAN-D4 15.0% on 14, B2GP-PLYP-D3(BJ) 5.4% on 14, CCSD(T) 1.2% on 14.", "On 16 measured thresholds of dissociative ionisation (of halomethanes, three hydrides and three carbonyls), ωB97M-V is off by a mean of 0.25 eV (2.1%), which passes the limit of 3% that was set beforehand, as do its trends. It had no case like this one, so this counts as unchecked.", "Vertical affinities and the other thresholds have no check of their own."], "check_of_the_search": "120 of these molecules, of up to 25 atoms, were drawn at random and calculated again from other starts, with twice the search. Of 63 main-group ones, 59 kept their ionisation energies and adiabatic affinity within 0.05 eV (about 0.5% of an ionisation energy), and in 1 a value changed by over 0.2 eV or only one search found the ion. Of 57 with a transition metal, 54 kept their ionisation energies and adiabatic affinity within 0.05 eV (about 0.5% of an ionisation energy), and in none a value changed by over 0.2 eV or only one search found the ion.", "check_in_a_second_code": "Psi4 1.11 repeated ωB97M-V's single points for 56 small molecules drawn at random, from its own first guess and with no search for the electronic state. Of 99 adiabatic ionisation energies and affinities, 88 agree within 0.02 eV (about 0.2% of an ionisation energy, or 1% of an affinity), and 9 differ by over 0.1 eV. In 8 of those Psi4's total energies are the higher, as they would be if it stopped in a higher state. The median difference is 0.3 meV. ", "ionisation": {"vertical_ionisation_energy": {"eV": {"ωB97M-V": 7.6, "PBE0-D3(BJ)": 7.2, "r²SCAN-D4": 6.97, "B2GP-PLYP-D3(BJ)": 7.6}, "agreement": "They agree on its sign, and span 0.63 eV (8% of ωB97M-V's).", "of_which_eV": {"spin–orbit": 0.0}}, "adiabatic_ionisation_energy": {"the_ion_is": "rearranged", "eV": {"ωB97M-V": 6.82, "PBE0-D3(BJ)": 6.67, "r²SCAN-D4": 6.55, "B2GP-PLYP-D3(BJ)": 6.81}, "agreement": "They agree on its sign, and span 0.27 eV (4% of ωB97M-V's).", "of_which_eV": {"zero-point": -0.01, "spin–orbit": 0.0}}, "the_ion's_relaxation_from_the_neutral's_structure_in_ωB97M-V_eV": -0.77, "the_orbital_that_is_emptied_in_ωB97M-V": {"percent_on": {"N 2p": 71, "H 1s": 18, "Sc 3d": 5}, "rms_radius_Å": 1.6, "without_that_electron_it_is_a": "doublet"}, "notes": ["Sc(NEtMe)2(OH)⁺ has 1 new Sc–C contact at a bonding distance (2.63 Å).", "A spectrum is unlikely to show the adiabatic value, since that form is so unlike the neutral, and a barrier may lie between them.", "In the search's def2-SVP, the lowest form with the neutral's bonds is a doublet 0.3 eV higher, which may not be a minimum."]}, "attachment": {"adiabatic_electron_affinity": {"eV": {"ωB97M-V": 0.16, "PBE0-D3(BJ)": 0.32, "r²SCAN-D4": 0.39, "B2GP-PLYP-D3(BJ)": 0.22}, "agreement": "They agree on its sign, and span 0.23 eV (144% of ωB97M-V's).", "of_which_eV": {"zero-point": 0.08, "spin–orbit": 0.0}}, "anion's_vertical_detachment_energy": {"eV": {"ωB97M-V": 0.49, "PBE0-D3(BJ)": 0.63, "r²SCAN-D4": 0.65, "B2GP-PLYP-D3(BJ)": 0.57}, "agreement": "They agree on its sign, and span 0.16 eV (33% of ωB97M-V's).", "of_which_eV": {"spin–orbit": 0.0}}, "the_extra_electron's_orbital_in_the_relaxed_anion_in_ωB97M-V": {"percent_on": {"Sc 4s": 36, "Sc 3d": 31, "beyond the free atoms' filled and partly filled shells": 28}, "rms_radius_Å": 2.6, "without_that_electron_it_is_a": "singlet"}, "notes": ["At the neutral's structure, Sc(NEtMe)2(OH)⁻ isn't bound in these calculations, so no vertical affinity is given."]}, "breaking": {"a_threshold_is": "The least energy that an electron has to bring, for two parts at rest in their lowest forms. An ion can appear later than that, since no barrier or rate of breaking is calculated, and attachment happens only at the molecule's resonances, which aren't calculated either. A negative threshold means that the step gives out energy. To break a bond into neutrals or an ion pair, an electron usually has to excite the molecule first, which can take several eV more than the energy given. Only the breaks that are listed were calculated, and another, such as one within a ligand or the loss of H2 or HX, may need less.", "breaks": [{"parts": [{"species": "Sc(NEtMe)(OH)", "name": "(ethylmethylamido)(hydroxo)scandium", "spins": {"Sc(NEtMe)(OH)": "doublet", "Sc(NEtMe)(OH)⁺": "singlet", "Sc(NEtMe)(OH)⁻": "singlet"}, "in_ωB97M-V_eV": {"adiabatic ionisation energy": 5.24, "adiabatic electron affinity, to Sc(NEtMe)(OH)⁻ (rearranged)": 0.63}, "notes": ["Sc(NEtMe)(OH) has 1 further Sc–C contact at a bonding distance (2.82 Å).", "Sc(NEtMe)(OH)⁻ has 1 stretched or broken Sc–C bond (4.10 Å).", "In the search's def2-SVP, the lowest form with the neutral's bonds is a singlet 0.1 eV higher, which may not be a minimum."]}, {"species": "NEtMe", "name": "ethylmethylaminyl radical", "spins": {"NEtMe": "doublet", "NEtMe⁺": "singlet", "NEtMe⁻": "singlet"}, "in_ωB97M-V_eV": {"adiabatic ionisation energy, to NEtMe⁺ (rearranged)": 5.19, "adiabatic electron affinity": 0.57}, "notes": ["NEtMe⁺ has 1 stretched or broken C–H bond (1.97 Å) and 1 new N–H contact at a bonding distance (1.02 Å).", "In the search's def2-SVP, the lowest form with the neutral's bonds is a triplet 3.6 eV higher, which may not be a minimum."]}], "thresholds": [{"bond dissociation energy at 0 K": "Sc(NEtMe)2(OH) → Sc(NEtMe)(OH) + NEtMe", "eV": {"ωB97M-V": 3.71, "PBE0-D3(BJ)": 3.54, "r²SCAN-D4": 3.47, "B2GP-PLYP-D3(BJ)": 3.78}, "agreement": "They agree on its sign, and span 0.31 eV (8% of ωB97M-V's).", "of_which_eV": {"zero-point": -0.12, "spin–orbit": 0.0}}, {"dissociative ionisation": "e⁻ + Sc(NEtMe)2(OH) → Sc(NEtMe)(OH)⁺ + NEtMe + 2 e⁻", "eV": {"ωB97M-V": 8.95, "PBE0-D3(BJ)": 8.81, "r²SCAN-D4": 8.69, "B2GP-PLYP-D3(BJ)": 9.02}, "agreement": "They agree on its sign, and span 0.33 eV (4% of ωB97M-V's).", "of_which_eV": {"zero-point": -0.07, "spin–orbit": 0.0}, "dissociation_energy_of_Sc(NEtMe)2(OH)⁺_into_these_in_ωB97M-V_eV": 2.12}, {"dissociative ionisation": "e⁻ + Sc(NEtMe)2(OH) → Sc(NEtMe)(OH) + NEtMe⁺ (rearranged) + 2 e⁻", "eV": {"ωB97M-V": 8.9, "PBE0-D3(BJ)": 8.82, "r²SCAN-D4": 8.83, "B2GP-PLYP-D3(BJ)": 8.95}, "agreement": "They agree on its sign, and span 0.13 eV (1% of ωB97M-V's).", "of_which_eV": {"zero-point": 0.01, "spin–orbit": 0.0}, "dissociation_energy_of_Sc(NEtMe)2(OH)⁺_into_these_in_ωB97M-V_eV": 2.08}, {"dissociative attachment": "e⁻ + Sc(NEtMe)2(OH) → Sc(NEtMe)(OH)⁻ (rearranged) + NEtMe", "eV": {"ωB97M-V": 3.07, "PBE0-D3(BJ)": 3.0, "r²SCAN-D4": 3.01, "B2GP-PLYP-D3(BJ)": 3.16}, "agreement": "They agree on its sign, and span 0.16 eV (5% of ωB97M-V's).", "of_which_eV": {"zero-point": -0.15, "spin–orbit": 0.0}, "dissociation_energy_of_Sc(NEtMe)2(OH)⁻_into_these_in_ωB97M-V_eV": 3.23}, {"dissociative attachment": "e⁻ + Sc(NEtMe)2(OH) → Sc(NEtMe)(OH) + NEtMe⁻", "eV": {"ωB97M-V": 3.14, "PBE0-D3(BJ)": 3.05, "r²SCAN-D4": 2.96, "B2GP-PLYP-D3(BJ)": 3.21}, "agreement": "They agree on its sign, and span 0.25 eV (8% of ωB97M-V's).", "of_which_eV": {"zero-point": -0.2, "spin–orbit": 0.0}, "dissociation_energy_of_Sc(NEtMe)2(OH)⁻_into_these_in_ωB97M-V_eV": 3.3}, {"ion pair": "e⁻ + Sc(NEtMe)2(OH) → Sc(NEtMe)(OH)⁻ (rearranged) + NEtMe⁺ (rearranged) + e⁻", "eV": {"ωB97M-V": 8.27, "PBE0-D3(BJ)": 8.27, "r²SCAN-D4": 8.38, "B2GP-PLYP-D3(BJ)": 8.33}, "agreement": "They agree on its sign, and span 0.11 eV (1% of ωB97M-V's).", "of_which_eV": {"zero-point": -0.02, "spin–orbit": 0.0}}]}, {"parts": [{"species": "Sc(NEtMe)2", "name": "bis(ethylmethylamido)scandium", "spins": {"Sc(NEtMe)2": "doublet", "Sc(NEtMe)2⁺": "singlet", "Sc(NEtMe)2⁻": "singlet"}, "in_ωB97M-V_eV": {"adiabatic ionisation energy, to Sc(NEtMe)2⁺ (rearranged)": 4.8, "adiabatic electron affinity": 0.6}, "notes": ["Sc(NEtMe)2⁺ has 2 new Sc–C contacts at a bonding distance (2.62 Å).", "In the search's def2-SVP, the lowest form with the neutral's bonds is a singlet 0.5 eV higher, which may not be a minimum."]}, {"species": "OH", "name": "hydroxyl radical", "spins": {"OH": "doublet", "OH⁺": "triplet", "OH⁻": "singlet"}, "in_ωB97M-V_eV": {"adiabatic ionisation energy": 12.98, "adiabatic electron affinity": 1.7}}], "thresholds": [{"bond dissociation energy at 0 K": "Sc(NEtMe)2(OH) → Sc(NEtMe)2 + OH", "eV": {"ωB97M-V": 5.58, "PBE0-D3(BJ)": 5.35, "r²SCAN-D4": 5.39, "B2GP-PLYP-D3(BJ)": 5.57}, "agreement": "They agree on its sign, and span 0.23 eV (4% of ωB97M-V's).", "of_which_eV": {"zero-point": -0.12, "spin–orbit": 0.0}}, {"dissociative ionisation": "e⁻ + Sc(NEtMe)2(OH) → Sc(NEtMe)2⁺ (rearranged) + OH + 2 e⁻", "eV": {"ωB97M-V": 10.38, "PBE0-D3(BJ)": 10.18, "r²SCAN-D4": 10.18, "B2GP-PLYP-D3(BJ)": 10.36}, "agreement": "They agree on its sign, and span 0.20 eV (2% of ωB97M-V's).", "of_which_eV": {"zero-point": -0.08, "spin–orbit": 0.0}, "dissociation_energy_of_Sc(NEtMe)2(OH)⁺_into_these_in_ωB97M-V_eV": 3.56}, {"dissociative ionisation": "e⁻ + Sc(NEtMe)2(OH) → Sc(NEtMe)2 + OH⁺ + 2 e⁻", "eV": {"ωB97M-V": 18.56, "PBE0-D3(BJ)": 18.3, "r²SCAN-D4": 18.39, "B2GP-PLYP-D3(BJ)": 18.5}, "agreement": "They agree on its sign, and span 0.26 eV (1% of ωB97M-V's).", "of_which_eV": {"zero-point": -0.16, "spin–orbit": 0.0}, "dissociation_energy_of_Sc(NEtMe)2(OH)⁺_into_these_in_ωB97M-V_eV": 11.74}, {"dissociative attachment": "e⁻ + Sc(NEtMe)2(OH) → Sc(NEtMe)2⁻ + OH", "eV": {"ωB97M-V": 4.99, "PBE0-D3(BJ)": 4.89, "r²SCAN-D4": 4.88, "B2GP-PLYP-D3(BJ)": 5.03}, "agreement": "They agree on its sign, and span 0.15 eV (3% of ωB97M-V's).", "of_which_eV": {"zero-point": -0.16, "spin–orbit": 0.0}, "dissociation_energy_of_Sc(NEtMe)2(OH)⁻_into_these_in_ωB97M-V_eV": 5.14}, {"dissociative attachment": "e⁻ + Sc(NEtMe)2(OH) → Sc(NEtMe)2 + OH⁻", "eV": {"ωB97M-V": 3.88, "PBE0-D3(BJ)": 3.77, "r²SCAN-D4": 3.78, "B2GP-PLYP-D3(BJ)": 3.83}, "agreement": "They agree on its sign, and span 0.11 eV (3% of ωB97M-V's).", "of_which_eV": {"zero-point": -0.11, "spin–orbit": 0.0}, "dissociation_energy_of_Sc(NEtMe)2(OH)⁻_into_these_in_ωB97M-V_eV": 4.04}, {"ion pair": "e⁻ + Sc(NEtMe)2(OH) → Sc(NEtMe)2⁺ (rearranged) + OH⁻ + e⁻", "eV": {"ωB97M-V": 8.68, "PBE0-D3(BJ)": 8.6, "r²SCAN-D4": 8.57, "B2GP-PLYP-D3(BJ)": 8.62}, "agreement": "They agree on its sign, and span 0.11 eV (1% of ωB97M-V's).", "of_which_eV": {"zero-point": -0.08, "spin–orbit": 0.0}}]}], "notes": ["In ωB97M-V the lowest dissociative ionisation here is e⁻ + Sc(NEtMe)2(OH) → Sc(NEtMe)(OH) + NEtMe⁺ (rearranged) + 2 e⁻, at 8.90 eV. Another is lower in r²SCAN-D4.", "Of the thresholds given, the lowest whose ion keeps its own bonds is e⁻ + Sc(NEtMe)2(OH) → Sc(NEtMe)(OH)⁺ + NEtMe + 2 e⁻, at 8.95 eV.", "In ωB97M-V the lowest dissociative attachment here is e⁻ + Sc(NEtMe)2(OH) → Sc(NEtMe)(OH)⁻ (rearranged) + NEtMe, at 3.07 eV. Another is lower in r²SCAN-D4.", "Of the thresholds given, the lowest whose ion keeps its own bonds is e⁻ + Sc(NEtMe)2(OH) → Sc(NEtMe)(OH) + NEtMe⁻, at 3.14 eV."]}, "structures": [{"species": "Sc(NEtMe)2(OH)", "spin": "singlet", "in_ωB97X-D3(BJ)": {"parts": [{"part": "Sc", "count": 1, "Hirshfeld_charge_e": 0.69}, {"part": "NEtMe", "count": 1, "distances_Å": {"Sc–N": 2.007}, "Hirshfeld_charge_e": -0.19}, {"part": "NEtMe", "count": 1, "distances_Å": {"Sc–N": 1.991}, "Hirshfeld_charge_e": -0.21}, {"part": "OH", "count": 1, "distances_Å": {"Sc–O": 1.894}, "Hirshfeld_charge_e": -0.29}], "angles_degrees": {"N–Sc–N": [118], "N–Sc–O": [116, 126]}, "zero_point_energy_eV": 6.343, "atoms_Å": "Sc 0.000 0.000 0.000; C -0.552 -2.216 -2.309; C -1.330 -2.610 -1.058; N -1.155 -1.641 0.004; C -1.920 -1.985 1.187; H 0.529 -2.156 -2.104; H -0.881 -1.230 -2.684; H -0.704 -2.942 -3.122; H -1.004 -3.620 -0.729; H -2.406 -2.711 -1.314; H -3.014 -1.987 1.000; H -1.655 -2.989 1.576; H -1.730 -1.266 2.003; C -1.656 1.473 3.442; C -1.765 1.628 1.923; N -0.504 1.500 1.209; C 0.382 2.637 1.398; H -1.008 2.247 3.882; H -2.646 1.556 3.920; H -1.229 0.491 3.702; H -2.468 0.867 1.537; H -2.231 2.608 1.691; H 1.282 2.525 0.771; H -0.108 3.590 1.112; H 0.726 2.750 2.444; O 1.580 0.247 -1.014; H 2.309 0.176 -1.627"}}, {"species": "Sc(NEtMe)2(OH)⁺", "spin": "doublet", "⟨S²⟩_in_ωB97M-V": 0.75, "starts_relaxed": {"by the learned potential": 38, "by DFT": 3}, "in_ωB97X-D3(BJ)": {"parts": [{"part": "Sc", "count": 1, "Hirshfeld_charge_e": 0.66, "Hirshfeld_spin": 0.02}, {"part": "NEtMe", "count": 1, "distances_Å": {"Sc–N": 2.232}, "Hirshfeld_charge_e": 0.48, "Hirshfeld_spin": 0.95}, {"part": "NEtMe", "count": 1, "distances_Å": {"Sc–N": 1.93}, "Hirshfeld_charge_e": 0.07, "Hirshfeld_spin": 0.02}, {"part": "OH", "count": 1, "distances_Å": {"Sc–O": 1.842}, "Hirshfeld_charge_e": -0.22, "Hirshfeld_spin": 0.01}], "angles_degrees": {"N–Sc–N": [108], "N–Sc–O": [106, 118]}, "zero_point_energy_eV": 6.332, "atoms_Å": "Sc 0.000 0.000 0.000; C 1.237 2.410 1.132; C 2.383 1.972 0.226; N 2.064 0.729 -0.435; C 3.029 0.228 -1.371; H 1.477 3.343 1.661; H 1.043 1.662 1.925; H 0.318 2.605 0.552; H 2.601 2.738 -0.543; H 3.325 1.841 0.793; H 2.949 0.818 -2.306; H 4.061 0.349 -0.997; H 2.823 -0.824 -1.607; C 0.594 -1.449 2.108; C 0.345 -2.528 1.046; N -0.028 -1.917 -0.224; C -0.422 -2.866 -1.248; H -0.307 -0.820 2.293; H 0.820 -1.887 3.089; H 1.467 -0.808 1.869; H 1.255 -3.150 0.947; H -0.460 -3.195 1.407; H 0.408 -3.548 -1.507; H -0.722 -2.332 -2.162; H -1.276 -3.485 -0.919; O -1.118 1.003 -1.065; H -1.779 1.313 -1.688"}}, {"species": "Sc(NEtMe)2(OH)⁻", "spin": "doublet", "⟨S²⟩_in_ωB97M-V": 0.75, "starts_relaxed": {"by the learned potential": 38, "by DFT": 3}, "in_ωB97X-D3(BJ)": {"parts": [{"part": "Sc", "count": 1, "Hirshfeld_charge_e": 0.14, "Hirshfeld_spin": 0.86}, {"part": "NEtMe", "count": 2, "distances_Å": {"Sc–N": 2.049}, "Hirshfeld_charge_e": -0.39, "Hirshfeld_spin": 0.06}, {"part": "OH", "count": 1, "distances_Å": {"Sc–O": 1.946}, "Hirshfeld_charge_e": -0.35, "Hirshfeld_spin": 0.03}], "angles_degrees": {"N–Sc–N": [108], "N–Sc–O": [112, 117]}, "zero_point_energy_eV": 6.263, "atoms_Å": "Sc 0.000 0.000 0.000; C -0.825 -0.653 -3.323; C -1.721 -1.415 -2.352; N -1.377 -1.156 -0.981; C -2.229 -1.876 -0.067; H 0.230 -0.935 -3.182; H -0.891 0.432 -3.147; H -1.109 -0.858 -4.370; H -1.657 -2.506 -2.581; H -2.786 -1.141 -2.554; H -3.304 -1.589 -0.156; H -2.181 -2.980 -0.208; H -1.933 -1.683 0.982; C -2.932 0.977 2.828; C -2.436 1.379 1.429; N -1.010 1.283 1.240; C -0.275 2.329 1.909; H -2.493 1.617 3.611; H -4.032 1.058 2.902; H -2.643 -0.064 3.047; H -2.935 0.735 0.684; H -2.792 2.416 1.219; H 0.795 2.276 1.639; H -0.631 3.347 1.619; H -0.321 2.280 3.019; O 1.319 0.927 -1.089; H 2.266 0.816 -1.196"}}], "run_times": ["ωB97X-D3(BJ) relaxations of a neutral species, with its vibrations, and its single points in four functionals and with spin–orbit coupling, and its ions at that structure, its Hartree–Fock orbitals and its dipole in small fields, in PySCF (27 atoms): 1,366 s on 16 vCPUs (Intel Xeon).", "search over the ions' shapes, conformers and spins, with the learned potential OrbMol-v2, 4 runs (12 to 27 atoms): 91 to 194 s each on 4 vCPUs (AMD EPYC).", "ωB97X-D3(BJ) relaxations of a cation, with its vibrations, and its single points in four functionals and with spin–orbit coupling, in PySCF (27 atoms): 2,216 s on 16 vCPUs (Intel Xeon).", "ωB97X-D3(BJ) relaxations of an anion, with its vibrations, and its single points in four functionals and with spin–orbit coupling, in PySCF (27 atoms): 2,920 s on 16 vCPUs (AMD EPYC).", "search over shapes, conformers and spins, with the learned potential OrbMol-v2 (15 atoms): 49 s on 4 vCPUs (AMD EPYC).", "ωB97X-D3(BJ) relaxations of a neutral species, with its vibrations, and its single points in four functionals and with spin–orbit coupling, and its ions at that structure, its Hartree–Fock orbitals and its dipole in small fields, in PySCF, 2 runs (15 to 25 atoms): 843 to 3,322 s each on 8 vCPUs (AMD EPYC, Intel Xeon).", "ωB97X-D3(BJ) relaxations of a cation, with its vibrations, and its single points in four functionals and with spin–orbit coupling, in PySCF, 2 runs (15 to 25 atoms): 489 to 1,789 s each on 8 vCPUs (AMD EPYC).", "ωB97X-D3(BJ) relaxations of an anion, with its vibrations, and its single points in four functionals and with spin–orbit coupling, in PySCF, 2 runs (15 to 25 atoms): 1,242 to 4,419 s each on 8 vCPUs (AMD EPYC, Intel Xeon).", "ωB97X-D3(BJ) relaxations of a neutral species, with its vibrations, and its single points in four functionals and with spin–orbit coupling, and its ions at that structure, its Hartree–Fock orbitals and its dipole in small fields, in PySCF, 2 runs (2 to 12 atoms): 21 to 809 s each on 4 vCPUs (AMD EPYC).", "ωB97X-D3(BJ) relaxations of a cation, with its vibrations, and its single points in four functionals and with spin–orbit coupling, in PySCF, 2 runs (2 to 12 atoms): 16 to 528 s each on 4 vCPUs (AMD EPYC).", "ωB97X-D3(BJ) relaxations of an anion, with its vibrations, and its single points in four functionals and with spin–orbit coupling, in PySCF, 2 runs (2 to 12 atoms): 16 to 595 s each on 4 vCPUs (AMD EPYC)."]}